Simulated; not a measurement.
{"property": "binding energies and charge levels of a defect pair", "host": "diamond", "formula": "C", "space_group": "Fd-3m", "defect": "O on a site of C next to P on a site of C", "symbol": "O_C–P_C", "method": "The defects' values and the gaps are calculated by DFT, and not measured. The main ones are the hybrid HSE06's, with r²SCAN's beside them where those were obtained. The program is the DFT code, a plane-wave PAW code, at 420 eV, with one mean-value k-point in each supercell. In every functional the cell is held at r²SCAN's lattice, and the host's sites and the distances between them are r²SCAN's. At each charge r²SCAN relaxed many starts in the small cell (sites, bonds made or broken, spins and random moves), and the best of those in the main cell. HSE06 then relaxed the best few at the charges that might be stable, with further starts where a carrier might settle on one atom. In the main cell the lowest states' energies add r²SCAN's change from that k-point to a 2×2×2 mesh. Charged cells have Kumagai and Oba's correction (Phys. Rev. B 89, 195205), by our own code, with the static permittivity. Band edges are the perfect crystal's in the same functional, a hybrid's from a coarse mesh plus r²SCAN's change to a fine one, and they aren't shifted to the measured gap. As a check of the size, r²SCAN's lowest structures were relaxed again in the large cell. There is no spin–orbit coupling, dispersion term or vibrational energy. Each run's spin is collinear and fixed. Open shells with no net spin were tried only on dangling bonds in a covalent crystal, or where some moments had turned over by themselves. Holes on separate anions were mostly tried only with parallel spins, so their net spin is undecided.", "known_error": "Against 60 measured levels of pairs, most of them in Si and none a deep one in an oxide, this method's HSE06 missed by 0.09 eV on average and by at most 0.42, so close levels or spins may be in the wrong order, and 14 of the 60 came out metastable or at or beyond a band's edge. Against 18 measured binding energies HSE06 missed by 0.21 eV on average and by at most 0.74, nearly always binding too strongly. Other functionals' values weren't checked against measurements. Levels in wide-gap oxides and nitrides are probably less sure, since they move with the share of exact exchange. The large cell moved about 95% of r²SCAN's levels and bindings by 0.09 eV or less, though it tends to move a layered host's further. Searching 61 defects again, with three times the random moves, found a lower state in HSE06 for 5 of them, by 0.2 to 0.5 eV, and at 7 of 183 stable charges.", "definitions": "The two parts are nearest neighbours of their kinds of site, and an interstitial lies beside its partner or on an atom beside it. A binding energy is the separate parts' energy less the pair's, so it's positive where they attract. At a fixed charge the parts share it in the cheapest way that their counted states allow, which may leave a hole (h⁺) or an electron (e⁻) to the crystal. At a given Fermi level each has its own stable charge, and electrons come and go at that level. A neutral defect is the lowest of its neutral state and its charged ones with their carriers given to the crystal, at the band's edge or self-trapped. Each charge has the lowest sites, shape and spin that were found for it, so a level may join states on unlike sites. Levels are thermodynamic. Stable charges, structures and unlabelled values are HSE06's. A level at or just beyond an edge is of a localised state, and may lie inside the real gap, above all where HSE06's is too narrow. Another functional's values are for the same charges, from its own valence band, and may lie outside its own gap. They're left out where no such state was obtained in it, or its lowest isn't counted. A state isn't counted if a carrier has over 30% of its weight spread on the far half of the atoms, so shallow, hydrogen-like levels are missing, and such a donor or acceptor shows as charged across the gap. Nor is one in which the host breaks down at an extreme charge, by joining its anions with more holes than the parts bring or by further atoms leaving their sites, though most that have a milder charge's shape do count, as do most pairs with v_O at +2. Such states weren't searched in full. A state's energy is its cell's less the perfect cell's, with its electrons exchanged at the valence band's top and no reservoir for its atoms. Its nearest atoms are in Å from its middle. An atom's moment is the spin in its share of the cell, which can be a neighbour's dangling bond's. A small v is a vacancy.", "notes_with_values_in_HSE06_unless_they_name_another_method": ["Some of these results are doubtful; see the notes after them."], "band_gap_eV": {"HSE06": 5.3, "r2SCAN": 4.36}, "binding_energies": {"at_fixed_charge": [{"reaction": "O_C(+1) + P_C(+1) → O_C–P_C(+2)", "binding_eV": {"HSE06": -0.32, "r2SCAN": -0.27, "r2SCAN_in_the_large_cell": -0.28}}, {"reaction": "O_C(0) + P_C(+1) → O_C–P_C(+1)", "binding_eV": {"HSE06": 1.12, "r2SCAN": 0.95, "r2SCAN_in_the_large_cell": 0.97}}, {"reaction": "O_C(-1) + P_C(+1) → O_C–P_C(0)", "binding_eV": {"HSE06": 3.09, "r2SCAN": 2.98, "r2SCAN_in_the_large_cell": 2.99}}, {"reaction": "O_C(-1) + P_C(0) → O_C–P_C(-1)", "binding_eV": {"HSE06": 5.28, "r2SCAN": 4.9, "r2SCAN_in_the_large_cell": 4.88}}], "by_fermi_level_in_HSE06": [{"fermi_level": "the valence band's top", "reaction": "O_C(+2) + P_C(+1) + e⁻ → O_C–P_C(+2)", "binding_eV": {"HSE06": -0.65}}, {"fermi_level": "mid-gap", "reaction": "O_C(0) + P_C(+1) + 2 e⁻ → O_C–P_C(-1)", "binding_eV": {"HSE06": 1.65}}, {"fermi_level": "the conduction band's bottom", "reaction": "O_C(-2) + P_C(0) → O_C–P_C(-1) + e⁻", "binding_eV": {"HSE06": 5.16}}], "between_neutral_defects_in_HSE06": {"binding_eV": {"HSE06": 3.79}, "with_their_carriers_in_the_crystal": []}}, "stable_charges_in_HSE06": [2, 1, 0, -1], "charge_transition_levels": [{"transition": "(+2/+1)", "above_valence_band_eV": {"HSE06": 0.63, "r2SCAN": 0.3, "r2SCAN_in_the_large_cell": 0.26}, "below_conduction_band_in_HSE06_eV": 4.67}, {"transition": "(+1/0)", "above_valence_band_eV": {"HSE06": 2.15, "r2SCAN": 1.5, "r2SCAN_in_the_large_cell": 1.49}, "below_conduction_band_in_HSE06_eV": 3.16}, {"transition": "(0/-1)", "above_valence_band_eV": {"HSE06": 2.63, "r2SCAN": 2.17, "r2SCAN_in_the_large_cell": 2.16}, "below_conduction_band_in_HSE06_eV": 2.68}], "parts_alone": {"O_C": {"stable_charges_in_HSE06": [2, 1, 0, -1, -2], "charge_transition_levels": [{"transition": "(+2/+1)", "above_valence_band_eV": {"HSE06": 0.33, "r2SCAN": -0.09, "r2SCAN_in_the_large_cell": -0.11}, "below_conduction_band_in_HSE06_eV": 4.97}, {"transition": "(+1/0)", "above_valence_band_eV": {"HSE06": 2.07, "r2SCAN": 1.52, "r2SCAN_in_the_large_cell": 1.51}, "below_conduction_band_in_HSE06_eV": 3.23}, {"transition": "(0/-1)", "above_valence_band_eV": {"HSE06": 4.11, "r2SCAN": 3.53, "r2SCAN_in_the_large_cell": 3.51}, "below_conduction_band_in_HSE06_eV": 1.19}, {"transition": "(-1/-2)", "above_valence_band_eV": {"HSE06": 5.18, "r2SCAN": 4.61, "r2SCAN_in_the_large_cell": 4.56}, "below_conduction_band_in_HSE06_eV": 0.12}]}, "P_C": {"stable_charges_in_HSE06": [1, 0], "charge_transition_levels": [{"transition": "(+1/0)", "above_valence_band_eV": {"HSE06": 4.82, "r2SCAN": 4.09, "r2SCAN_in_the_large_cell": 4.04}, "below_conduction_band_in_HSE06_eV": 0.49}]}}, "states": [{"method": "HSE06, with r²SCAN's change to the finer mesh in its energy", "charge": 3, "stable_for_fermi_levels_eV": null, "net_spin_μB": 0, "structure": "One O lies on a 4-fold site of C, with 3 C at 1.62 to 1.96 Å and 1 P at 1.63 Å. One P lies on a 4-fold site of C, with 1 O at 1.63 Å and 3 C at 1.68 to 1.69 Å. Those two atoms are 1.63 Å apart.", "energy_eV": {"HSE06": -812.506}, "of_which_Kumagai_Oba_correction_eV": 2.944}, {"method": "HSE06, with r²SCAN's change to the finer mesh in its energy", "charge": 2, "stable_for_fermi_levels_eV": [0.0, 0.63], "net_spin_μB": 1, "structure": "One O lies 0.30 Å from a 4-fold site of C, with 2 C at 1.54 Å and 1 P at 1.62 Å. One P lies on a 4-fold site of C, with 1 O at 1.62 Å and 3 C at 1.69 Å. Those two atoms are 1.62 Å apart. Its largest moments, in μB, are 0.64 on C.", "energy_eV": {"HSE06": -813.085}, "of_which_Kumagai_Oba_correction_eV": 1.407, "nearest_atoms": ["O 0.40 -0.57 0.40", "P -0.40 0.57 -0.40", "C 1.43 -1.31 -0.48", "C -0.48 -1.31 1.43", "C -1.38 -0.40 -1.38", "C 0.61 1.55 -1.35", "C -1.35 1.55 0.61", "C 1.55 0.79 1.55"]}, {"method": "HSE06, with r²SCAN's change to the finer mesh in its energy", "charge": 1, "stable_for_fermi_levels_eV": [0.63, 2.15], "net_spin_μB": 0, "structure": "One O lies 0.59 Å from a 4-fold site of C, with 2 C at 1.44 Å and 1 P at 1.64 Å. One P lies 0.33 Å from a 4-fold site of C, with 1 O at 1.64 Å and 4 C at 1.72 to 2.16 Å. Those two atoms are 1.64 Å apart.", "energy_eV": {"HSE06": -812.45}, "of_which_Kumagai_Oba_correction_eV": 0.397, "nearest_atoms": ["O 0.27 -0.73 0.27", "P -0.27 0.73 -0.27", "C -0.57 -1.24 1.32", "C 1.32 -1.24 -0.57", "C 0.51 1.71 -1.44", "C -1.44 1.71 0.51", "C -1.39 -0.22 -1.39"]}, {"method": "HSE06, with r²SCAN's change to the finer mesh in its energy", "charge": 0, "stable_for_fermi_levels_eV": [2.15, 2.63], "net_spin_μB": 1, "structure": "One P lies 0.39 Å from a 4-fold site of C, with 1 O at 1.55 Å and 4 C at 1.74 to 2.11 Å. One O lies 0.61 Å from a 4-fold site of C, with 1 C at 1.31 Å and 1 P at 1.55 Å. Those two atoms are 1.55 Å apart. Its largest moments, in μB, are 0.61 on C and 0.10 on O.", "energy_eV": {"HSE06": -810.304}, "of_which_Kumagai_Oba_correction_eV": 0, "nearest_atoms": ["P 0.39 -0.14 -0.66", "O -0.39 0.14 0.66", "C -1.27 -0.63 1.24", "C 1.59 0.59 -1.69", "C -0.36 -1.34 -1.68", "C 1.53 -1.31 0.22", "C 0.86 1.53 1.19", "C -0.29 -1.43 2.04", "C -1.07 1.36 -0.95"]}, {"method": "HSE06, with r²SCAN's change to the finer mesh in its energy", "charge": -1, "stable_for_fermi_levels_eV": [2.63, 5.3], "net_spin_μB": 0, "structure": "One P lies 0.60 Å from a 4-fold site of C, with 1 O at 1.54 Å and 5 C at 1.77 to 2.03 Å. One O lies 0.71 Å from a 4-fold site of C, with 1 C at 1.26 Å and 1 P at 1.54 Å. Those two atoms are 1.54 Å apart.", "energy_eV": {"HSE06": -807.679}, "of_which_Kumagai_Oba_correction_eV": 0.232, "nearest_atoms": ["P 0.54 -0.02 -0.55", "O -0.54 0.02 0.55", "C -1.22 -0.79 1.22", "C 1.73 0.52 -1.73", "C -0.19 -1.37 -1.66", "C 1.66 -1.37 0.19", "C -0.92 1.30 -1.00", "C 1.00 1.30 0.92", "C -1.98 0.28 1.98", "C -0.16 -1.52 1.99", "C -1.99 -1.52 0.16"]}], "search": {"charges_tried": [-3, -2, -1, 0, 1, 2, 3, 4, 5], "r2SCAN_relaxations_in_the_small_cell": 365, "r2SCAN_relaxations_in_the_main_cell": 30, "HSE06_relaxations": 11}, "host_crystal": {"lattice": "relaxed in r²SCAN", "primitive_cell_Å": ["0.0000 1.7800 -1.7800", "-1.7800 -1.7800 0.0000", "0.0000 1.7800 1.7800"], "atoms_Å": ["C -1.3350 0.4450 -1.3350", "C -0.4450 1.3350 1.3350"], "static_permittivity_in_r2SCAN_xx_yy_zz": [5.8, 5.8, 5.8], "supercells": {"small": {"atoms": 96, "nearest_image_Å": 8.7}, "main": {"atoms": 216, "nearest_image_Å": 10.7, "matrix": [[-3, 0, 3], [-3, 0, -3], [-3, -6, -3]], "k_point": [0.23, -0.23, -0.25]}, "large": {"atoms": 512, "nearest_image_Å": 14.2}}}, "notes_on_the_results": {"notes_with_values_in_HSE06_unless_they_name_another_method": ["O_C(0) has another spin within 0.1 eV, so its spin is undecided."]}, "run_times": ["search of many r²SCAN relaxations, four at a time, in the small cell, 13 runs (96 atoms): 156 to 663 s each on 16 vCPUs (AMD EPYC).", "r²SCAN relaxation, in the main cell, 34 runs: 29 to 123 s each on 8 vCPUs (AMD EPYC, Intel Xeon).", "HSE06 band edges, in the primitive cell (2 atoms): 8 s on 32 vCPUs (AMD EPYC).", "r²SCAN band edges, in the primitive cell, 2 runs (2 atoms): 6 to 27 s each on 32 vCPUs (AMD EPYC).", "HSE06 relaxation, in the main cell, 12 runs: 4 to 15 s each on one H100.", "r²SCAN single point, in the main cell on 2×2×2 k-points, 17 runs: 36 to 142 s each on 16 vCPUs (AMD EPYC, Intel Xeon).", "r²SCAN single point, in the main cell, 5 runs: 23 to 55 s each on 8 vCPUs (AMD EPYC).", "r²SCAN relaxation, in the large cell: 44 s on 32 vCPUs (AMD EPYC).", "r²SCAN relaxation, in the large cell, 5 runs: 5 to 10 s each on one H100."]}